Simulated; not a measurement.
{"formula": "LaRh2SnSb", "space_group": "P4/nmm", "property": "orbital make-up of the electronic states", "method": {"name": "r²SCAN, with Löwdin's projections of the states", "program": "our DFT code", "known_error": "In our tests on 61 crystals, our DFT code and VASP agreed within 0.05 eV on a centre and 1 point on a share nine times in ten, but another choice of orbitals often changes a share by 10 to 60% of itself, and typically moves a centre by 0.1 eV, or by 0.3 for an early metal's d and 0.7 for a metal's p."}, "notes": ["Our DFT code projects the states on free atoms' orbitals, made orthogonal by Löwdin's method, and our own script averages over energy, so counts and shares are approximate.", "A shell's centre is the mean energy of the middle 80% of its filled states, over all its element's atoms, and its marks are the means around their 10% and 90% points. Its count includes its share of the bonds, so a formally empty shell has one too.", "Energies are from the Fermi level, and states are counted down to −12 eV, or −17 for La 5d, Sn 5s, Sn 5p, Sb 5s and Sb 5p. A shell may have gaps between its marks, so its centre is a mean and needn't be a level. Weight in a distant band can pull a mark far out, and the centre too.", "Densities of states are of both spins, and are converged to about 5%, except beside narrow peaks and in dips. Those at the Fermi level are averaged over about 0.1 eV, so beside a steep edge they take in its tail.", "The rest of the states lies in shells that aren't named, such as most elements' outer s, or in no orbital, as between the atoms. Most metals' empty p shells aren't projected on, so their neighbours' counts and shares take in part of that weight.", "The d shell of La is wide enough to take in part of the neighbours' states, so its weight in the filled states and at the Fermi level can be too high.", "The f shell of La is empty in the free atom, so its count is mixed in from other states, and its weight in the filled states and at the Fermi level depends much on the projection.", "These states are calculated without spin–orbit coupling, which would split Sb 5p and Sn 5p.", "The remaining notes are on the crystal's structure and ground state.", "The magnetic orders were compared without spin–orbit coupling, which is strong on Rh, and can change which is lowest."], "caution": "The crystal's structure or ground state is in some doubt; see the notes after the results.", "values": {"filled_shells": {"La 5d": {"electrons_per_atom": 2.1, "centre_eV": -2.35, "lower_mark_eV": null, "upper_mark_eV": -0.3}, "La 4f": {"electrons_per_atom": 0.2, "centre_eV": -1.75, "lower_mark_eV": -4.6, "upper_mark_eV": -0.3}, "Rh 4d": {"electrons_per_atom": 8.5, "centre_eV": -2.52, "lower_mark_eV": -4.4, "upper_mark_eV": -1.1}, "Sn 5s": {"electrons_per_atom": 1.3, "centre_eV": -7.88, "lower_mark_eV": -9.7, "upper_mark_eV": -3.5}, "Sn 5p": {"electrons_per_atom": 2.6, "centre_eV": -3.13, "lower_mark_eV": null, "upper_mark_eV": -0.5}, "Sb 5s": {"electrons_per_atom": 1.5, "centre_eV": -10.22, "lower_mark_eV": -10.7, "upper_mark_eV": -6.8}, "Sb 5p": {"electrons_per_atom": 3.3, "centre_eV": -3.82, "lower_mark_eV": -5.1, "upper_mark_eV": -1.0}}, "states_at_the_fermi_level_per_eV_per_atom": 0.53, "mean_states_per_eV_per_atom_in_ranges_from_the_fermi_level": {"−1.5 to 0 eV": 0.66, "−0.3 to 0 eV": 0.63, "0 to 0.3 eV": 0.58, "0 to 1.5 eV": 0.46}, "shares_at_the_fermi_level_percent": {"Rh 4d": 41, "La 5d": 24, "Sb 5p": 14, "Sn 5p": 12, "La 4f": 3, "Sn 5s": 1, "Sb 5s": 1, "the rest": 5}, "states_at_the_fermi_level_per_eV_per_atom_of_its_element": {"La 5d": 0.62, "La 4f": 0.068, "Rh 4d": 0.54, "Sn 5s": 0.022, "Sn 5p": 0.32, "Sb 5s": 0.02, "Sb 5p": 0.36}}, "structure": {"origin_choice": 2, "cell": {"a": 4.477, "c": 10.82}, "sites": [["La", "2c", 0.25, 0.25, 0.2501], ["Rh", "2a", 0.75, 0.25, 0], ["Rh", "2c", 0.25, 0.25, 0.6328], ["Sn", "2b", 0.75, 0.25, 0.5], ["Sb", "2c", 0.25, 0.25, 0.8699]], "relaxed_in": "r²SCAN", "starting_structure": "a calculated one from the Open Quantum Materials Database"}, "ground_state": {"method": "r²SCAN", "program": "our DFT code", "energy_above_hull_meV_per_atom": 0, "magnetic_order": "antiferromagnetic", "kind_of_order_is_decided_in_this_method": false}, "notes_on_the_results": {"notes": ["Part of La 5d lies far down, among the s bands, which pull its lower mark down to −7.1 eV, so that isn't given as a value.", "Part of Sn 5p lies far down, among the s bands, which pull its lower mark down to −6.7 eV, so that isn't given as a value.", "Within 1.5 eV of the Fermi level the density of states, per eV and atom and averaged over about 0.1 eV, is highest (0.83) at −0.40 eV. Within 1.5 eV of the Fermi level it is lowest (0.35) at +0.95 eV.", "The remaining notes are on the crystal's structure and ground state.", "The magnetic order is undecided, since the lowest states are too close to rank with confidence. DFT often gives a metal weak moments that the real one lacks, so this one's may not be real."]}, "run_times": {"this_property": ["Our DFT code, r²SCAN single point with density of states (20 atoms, 192 k-points, 675-point k-mesh for the density of states, spin-polarised): 77 s on 16 vCPUs (AMD EPYC)."]}}